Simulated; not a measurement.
{"formula": "TbYCF2", "space_group": "P3m1", "property": "relaxed structure and formation energy", "method": {"name": "r²SCAN", "program": "our DFT code", "known_error": "On compounds of trivalent lanthanides with 4f in the core in our tests, it missed measured volumes by 1.5% and five formation enthalpies by 0.1 eV per atom on average. Its competing phases and elements may have used any of our builds. Put on one zero, their energies agreed within 0.13 meV per atom in nine of ten, but about one magnetic run in fifty ended in another state."}, "notes": ["A learned potential took the relaxation's first steps, and DFT finished it. No distortion of lower symmetry was looked for, except any that an order of spins or orbitals brings, so the crystal may be unstable against one.", "The hull is built from a list of measured and predicted phases of these elements, in the same method. Most of those were relaxed by a learned potential and then loosely by DFT, which in a few left the potential's cell as it was.", "A label such as F1 counts that element's sites, in the structure's order.", "Our list of phases has no other structure of this formula, so none was compared.", "Tb is calculated as trivalent, with its 4f electrons held in the core, so their moment and levels are left out. Its PAW file is pslibrary's, regenerated with an added f projector that was set by agreement with VASP.", "The gap in r²SCAN is typically 20 to 30% too narrow, by our tests."], "structure": {"cell": {"a": 3.674, "c": 6.324}, "sites": [["Tb", "1a", 0, 0, 0], ["Y", "1b", "1/3", "2/3", 0.4298], ["C", "1c", "2/3", "1/3", 0.2152], ["F", "1a", 0, 0, 0.6014], ["F", "1b", "1/3", "2/3", 0.8256]], "relaxed_in": "r²SCAN", "before_relaxation": {"source": "a calculated one from the Open Quantum Materials Database", "space_group": "P3m1", "cell": {"a": 3.64, "c": 6.352}, "sites": [["Tb", "1a", 0, 0, 0], ["Y", "1b", "1/3", "2/3", 0.4258], ["C", "1c", "2/3", "1/3", 0.2135], ["F", "1a", 0, 0, 0.5992], ["F", "1b", "1/3", "2/3", 0.826]]}}, "values": {"formation_energy_eV_per_atom": -2.708, "energy_above_hull_meV_per_atom": 0, "band_gap_eV": 1.38, "gap_is_direct": false, "least_direct_gap_eV": 1.52, "density_g_per_cm3": 6.69, "volume_Å3_per_atom": 14.79, "magnetic_order_without_4f_moments": "none", "dimensions_of_bonding": 3, "is_polar": true, "nearest_neighbours_Å": {"Y–F": 2.38, "Tb–F": 2.39, "Y–C": 2.52}, "neighbours": {"Tb": "4 F (3 at 2.39 and 1 at 2.52 Å) and 3 C at 2.52 Å", "Y": "4 F (3 at 2.38 and 1 at 2.50 Å) and 3 C at 2.52 Å", "C": "3 Y at 2.52 Å and 3 Tb at 2.52 Å", "F1": "3 Y at 2.38 Å and 1 Tb at 2.52 Å", "F2": "3 Tb at 2.39 Å and 1 Y at 2.50 Å"}, "shortest_distances_of_other_pairs_Å": {"Tb–Y": 3.45, "Tb–Tb": 3.67, "Y–Y": 3.67}, "lowest_mixture_of_other_formulas": [{"formula": "Tb2CF2", "space_group": "P-3m1", "share_of_atoms": 0.5, "formation_energy_eV_per_atom": -2.713, "structure_is_by_analogy": true}, {"formula": "Y2CF2", "space_group": "P-3m1", "share_of_atoms": 0.5, "formation_energy_eV_per_atom": -2.704, "structure_is_by_analogy": true}], "energy_above_that_mixture_meV_per_atom": 0}, "notes_on_the_results": {"notes": ["Through its 3 C and 4 F, Tb shares edges with 6 Tb and 6 Y, and corners with 3 Y. Through its 3 C and 4 F, Y shares edges with 6 Tb and 6 Y, and corners with 3 Tb.", "The formation energy is relative to hcp Tb (taken without spin, though weak 5d moments would lower that metal by about 20 meV per atom in r²SCAN with 4f frozen), hcp Y (ferromagnetic in r²SCAN, unlike the real metal; the moments lower that metal by about 40 meV per Y atom), graphite and F₂ molecules.", "Holding 4f in the core leaves false steps in formation energy from one lanthanide to the next. The energy above the hull mostly cancels these steps. A frozen 4f shell overstates the lanthanides' contraction. In our r²SCAN tests against measured cells, insulators' volumes were typically 2% too large with Pr or Nd and 1 to 2% too small with Dy to Tm, against 0.5% too large with Y, La or Lu. Tb's filled 4f level can really lie above the anions' bands, and narrow the gap greatly. Tb₂O₃'s measured optical gap is 3.8 eV (quoted by Gillen et al., arXiv:1208.0503), while in our test HSE06 gave 5.1 with Tb's 4f shell frozen.", "No moments survive from a start with parallel spins.", "The band gap is indirect, from A to M. The least direct gap lies at M."]}, "run_times": {"relaxation_and_ground_state": ["The learned potential PET-OMat, first guess at the structure, which DFT may not use (5 atoms): 6 s on 4 vCPUs (AMD EPYC).", "Our DFT code, r²SCAN single point, 2 runs (5 atoms): 9 s (196 k-points, spin-polarised) and 10 s (600 k-points) on 4 vCPUs (Intel Xeon).", "Our DFT code, r²SCAN relaxation (5 atoms, 196 k-points, 8 steps): 13 s on 4 vCPUs (Intel Xeon).", "Our DFT code, r²SCAN single point with band energies, 3 runs (5 atoms, 144 k-points): from 8 s (bands at 39 k-points) to 11 s (bands at 125 k-points) on 4 vCPUs (Intel Xeon), summing to 29 s.", "Together these used 4.5 vCPU-minutes."]}}